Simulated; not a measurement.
{"formula": "Cs2PdH4", "space_group": "P4_2/mnm", "property": "orbital make-up of the electronic states", "method": {"name": "r²SCAN+rVV10, with Löwdin's projections of the states", "program": "our DFT code", "known_error": "In our tests on 61 crystals, our DFT code and VASP agreed within 0.05 eV on a centre and 1 point on a share nine times in ten, but another choice of orbitals often changes a share by 10 to 60% of itself, and typically moves a centre by 0.1 eV, or by 0.3 for an early metal's d and 0.7 for a metal's p."}, "notes": ["Our DFT code projects the states on free atoms' orbitals, made orthogonal by Löwdin's method, and our own script averages over energy, so counts and shares are approximate.", "A shell's centre is the mean energy of the middle 80% of its filled states, over all its element's atoms, and its marks are the means around their 10% and 90% points. Its count includes its share of the bonds, so a formally empty shell has one too.", "Energies are from the valence-band top, and states are counted down to −12 eV, or −17 for Cs 5p. A shell may have gaps between its marks, so its centre is a mean and needn't be a level. Weight in a distant band can pull a mark far out, and the centre too.", "The shares of the highest filled and the lowest empty state are means over any states that are degenerate with them. Those within 0.3 eV can differ, since a flatter band nearby can outweigh that state.", "The empty d shell of Cs isn't projected on, so the other atoms' shares take in part of that weight.", "These states are calculated without spin–orbit coupling, which would split Cs 5p.", "The remaining notes are on the crystal's structure and ground state.", "The gap in r²SCAN+rVV10 is typically 20 to 30% too narrow, by our tests."], "caution": "Some of these results are doubtful; see the notes after them.", "structure": {"cell": {"a": 6.137, "c": 8.741}, "sites": [["Cs", "4d", 0, 0.5, 0.25], ["Pd", "2a", 0, 0, 0], ["H", "4e", 0, 0, 0.1885], ["H", "4f", 0.19, 0.19, 0]], "relaxed_in": "r²SCAN+rVV10", "starting_structure": "a calculated one from the Materials Project"}, "values": {"filled_shells": {"Cs 5p": {"electrons_per_atom": 6.0, "centre_eV": -7.57, "lower_mark_eV": -7.9, "upper_mark_eV": -7.1}, "Pd 4d": {"electrons_per_atom": 9.3, "centre_eV": -1.14, "lower_mark_eV": -3.9, "upper_mark_eV": -0.2}, "H 1s": {"electrons_per_atom": 1.3, "centre_eV": -1.64, "lower_mark_eV": -4.3, "upper_mark_eV": -0.5}}, "shares_within_0.3_eV_of_the_valence_band_top_percent": {"Pd 4d": 71, "H 1s": 7, "the rest": 21}, "shares_within_0.3_eV_of_the_conduction_band_bottom_percent": {"H 1s": 33, "Pd 4d": 12, "the rest": 55}, "shares_of_the_highest_filled_state_percent": {"Pd 4d": 71, "H 1s": 9, "the rest": 20}, "shares_of_the_lowest_empty_state_percent": {"H 1s": 42, "Pd 4d": 16, "the rest": 43}}, "ground_state": {"method": "r²SCAN+rVV10", "program": "our DFT code", "energy_above_hull_meV_per_atom": 0, "magnetic_order": "none"}, "notes_on_the_results": {"notes": ["The highest energy at which Cs 5p holds most of the states is −7.16 eV, and the next band begins 2.95 eV above that.", "The rest of the states lies in shells that aren't named, such as most elements' outer s, or in no orbital, as between the atoms. At the conduction-band bottom it is so large that the named shells are a poor description. Most metals' empty p shells aren't projected on, so their neighbours' counts and shares take in part of that weight."]}, "run_times": {"this_property": ["Our DFT code, r²SCAN+rVV10 single point with density of states (14 atoms, 48 k-points, 567-point k-mesh for the density of states): 14 s on 16 vCPUs (AMD EPYC)."]}}